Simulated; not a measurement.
{"formula": "TbFeO3", "space_group": "Pnma", "property": "relaxed structure and ground state", "method": {"name": "PBEsol", "program": "our DFT code", "in_general": "The crystal is relaxed with density functional theory in our DFT code, a plane-wave PAW code, using PBEsol, a GGA functional, with spin. DFT starts from a learned potential's guess (PET-MAD or PET-OMat) where that lies near the starting structure, and from the starting structure too where the guess goes far. A few collinear magnetic orders are tried wherever a moment survives, and the relaxation keeps the starting symmetry unless such an order lowers it. All this is at 0 K, for perfectly ordered crystals, without zero-point energy, spin–orbit coupling, a Hubbard U or long-range dispersion forces.", "caveats": ["Holding 4f in the core can leave false steps in formation energy against La and Lu, which keep it in the valence. We haven't measured them in PBEsol. A frozen 4f shell overstates the lanthanides' contraction. In our r²SCAN tests against measured cells, insulators' volumes were typically 2% too large with Pr or Nd and 1 to 2% too small with Dy to Tm, against 0.5% too large with Y, La or Lu.", "Our PAW files hold the 4f electrons of Tb in the core, as those of a trivalent ion, so its 4f moments and levels are left out unless a method treats that shell by name."]}, "notes": ["Tb is calculated as trivalent, with its 4f electrons held in the core, so their moment and levels are left out. Its PAW file is pslibrary's, regenerated by Quantum ESPRESSO 7.5's atomic code with an added f projector that was set by agreement with VASP.", "Holding 4f in the core can leave false steps in formation energy against La and Lu, which keep it in the valence. We haven't measured them in PBEsol. A frozen 4f shell overstates the lanthanides' contraction. In our r²SCAN tests against measured cells, insulators' volumes were typically 2% too large with Pr or Nd and 1 to 2% too small with Dy to Tm, against 0.5% too large with Y, La or Lu."], "structure": {"cell": {"a": 5.616, "b": 7.521, "c": 5.225}, "sites": [["Tb", "4c", 0.0736, 0.25, 0.4791], ["Fe", "4a", 0, 0, 0], ["O", "4c", 0.4638, 0.25, 0.6088], ["O", "8d", 0.1945, 0.5555, 0.6926]], "relaxed_in": "PBEsol", "starting_structure": "a measured one from the Crystallography Open Database", "before_relaxation": {"space_group": "Pnma", "cell": {"a": 5.602, "b": 7.635, "c": 5.326}, "sites": [["Tb", "4c", 0.066, 0.25, 0.4815], ["Fe", "4a", 0, 0, 0], ["O", "4c", 0.458, 0.25, 0.61], ["O", "8d", 0.194, 0.553, 0.692]]}}, "values": {"volume_Å3_per_atom": 11.04, "density_g_per_cm3": 7.91, "formation_energy_eV_per_atom": -2.49, "band_gap_eV": 0.35, "least_direct_gap_eV": 0.35, "magnetic_order_without_4f_moments": "antiferromagnetic", "net_spin_moment_without_4f_moments_μB_per_formula_unit": 0.0, "largest_atomic_spin_moment_without_4f_moments_μB": 3.43}, "measured": ["Measured at an unlisted temperature: a = 5.602 Å, b = 7.635 Å and c = 5.326 Å (Bertaut et al., Solid State Communications, 1967; COD 1008091). The relaxed volume is 3.1% smaller. In the measured cell, the relaxed fractional coordinates put every atom within 0.05 Å of its measured place."], "notes_on_the_results": {"notes": ["Relaxed TbFeO₃: space group Pnma, 20 atoms in the primitive cell, 11.04 Å³ per atom, 7.91 g/cm³", "Neighbours: Tb has 8 O at 2.24 to 2.64 Å [1 more O at 3.13 Å]. Fe has 6 O (2 at 1.97, 2 at 1.99 and 2 at 2.03 Å) [FeO₆ octahedron]. O1 has 2 Fe at 1.97 Å (144° apart) and 2 Tb at 2.24 and 2.29 Å. O2 has 2 Fe at 1.99 and 2.03 Å (145° apart) and 3 Tb (1 at 2.28, 1 at 2.47 and 1 at 2.64 Å). The shortest Tb–Fe distance is 3.05 Å, Tb–Tb 3.69 Å and Fe–Fe 3.76 Å.", "Formation energy: −2.490 eV per atom, from hcp Tb (space group P6_3/mmc), hcp Fe (space group P6_3/mmc, antiferromagnetic in PBEsol, unlike the real metal; PBEsol puts this form 37 meV per atom lower than bcc Fe) and O₂ molecules.", "Magnetism: antiferromagnetic, with no net moment. Spins are opposed in all of the Fe–Fe pairs at 3.76 Å and in all at 3.84 Å. The spins form alternating (110) layers, 2.3 Å apart. The pairs that O bridges at over 140° are Fe–O–Fe at 3.76 Å (144°) and 3.84 Å (145°), all opposed. The moments within atomic spheres, whose radii are about 0.4 of each atom's shortest bond and so grow with it, are Fe ±3.43 μB. Tb's 4f moment is left out, since its 4f electrons are held in the core.", "This is the lowest state found from 32 collinear starts. On one structure close to the final one, rougher runs with fewer k-points give the states these energies in meV per Fe, by the share of Fe–Fe pairs that are opposed: this order (all at 3.74 Å and all at 3.81 Å), −88; half at 3.74 Å and half at 3.81 Å, −46; none at 3.74 Å and all at 3.81 Å, −19.3; all at 3.74 Å and half at 3.81 Å, −15.5; parallel (2.5 μB on Fe), 0. With each relaxed and with the full k-points, this state lies 70 meV per Fe below parallel spins. The list leaves out further states, from −3.2 up. In the list, the states at −46, −19.3, −15.5 and 0 are metals.", "Band gap (PBEsol): 0.35 eV, direct, at the zone-boundary point k = (0, 0.5, 0.5). Here k is in the reciprocal axes of the conventional cell."]}, "run_times": {"this_calculation": ["The learned potential PET-OMat, first guess at the structure, which DFT may not use (20 atoms): 7 s on 4 vCPUs (AMD EPYC).", "Our DFT code, PBEsol single point, 20 runs (20 atoms): from 9 s (96 k-points, light settings) to 68 s (128 k-points, spin-polarised, light settings) on 4 vCPUs, summing to 9.8 min.", "Our DFT code, PBEsol single point, 29 runs (spin-polarised): from 9 s (20 atoms, 96 k-points, light settings) to 4.5 min (40 atoms, 224 k-points) on 16 vCPUs, summing to 19 min.", "Our DFT code, PBEsol relaxation, 11 runs (spin-polarised): from 47 s (20 atoms, 200 k-points, 2 steps) to 13 min (40 atoms, 96 k-points, 10 steps) on 16 vCPUs, summing to 49 min.", "Our DFT code, PBEsol relaxation (20 atoms, 200 k-points, spin-polarised, 10 steps): 19 min on 32 vCPUs (Intel Xeon).", "Our DFT code, PBEsol relaxation, with its SCF unconverged, 2 runs (20 atoms, spin-polarised): 26 s (96 k-points) and 98 s (200 k-points) on 16 vCPUs (AMD EPYC).", "Our DFT code, PBEsol single point with band energies, 2 runs (20 atoms, 180 k-points, spin-polarised): 35 s (bands at 40 k-points) and 37 s (bands at 182 k-points) on 16 vCPUs.", "Together these used 30 vCPU-hours."]}}